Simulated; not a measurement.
{"formula": "FrU(PO4)2", "space_group": "P-3m1", "property": "effective masses", "method": {"name": "r²SCAN+U without spin–orbit coupling or phonons, as the bare bands' conductivity masses, averaged over each edge's carriers at 300 K", "program": "The DFT code and BoltzTraP2 26.3.1"}, "notes": ["A carrier's mass is the harmonic mean over directions.", "The distance to the next band is the least at one k-point, among the states within 0.1 eV of the edge.", "A density-of-states mass is that of one band with both spins which would hold as many carriers.", "The moments are held in their order, which a real crystal may have lost at 300 K. Another order, even of nearly the same energy, can halve or double a heavy mass.", "Values are capped at 50 mₑ. A heavier mass is only rough, and the interpolation's noise can make it far too light.", "These masses can depend strongly on the U, and with the same U two codes differed by a quarter in one of our tests. Real carriers in such a crystal may hop as small polarons, which are left out.", "In reality an actinide's 5f bands are much changed by spin–orbit coupling and by correlation, which are left out, so the figures for any edge that is made of them are only a rough guide.", "The remaining notes are on the crystal's structure and ground state.", "Nearly all the compounds of Fr from which the hull is built are copies of like elements' compounds, so a missing competing phase is likelier than usual.", "The ground state's moments on uranium are the spins alone, without the orbital moments that spin–orbit coupling brings. The real moments on uranium, and their order, may be quite different, or they may vanish.", "In our tests on UO₂, CeO₂ and CeF₃, the gap in r²SCAN+U was about 1 to 3 eV too narrow (against the measured gaps in Chen and Kaltsoyannis, J. Phys. Chem. C 126, 11426, 2022; Lukens et al., Chemical Science, 2023; and Itoh et al., Journal of Luminescence, 2009).", "With spin–orbit coupling a gap in r²SCAN+U is usually too narrow, so it needn't be nearer the real one than the gap without.", "r²SCAN+U can choose the wrong magnetic order, or give one to a crystal that really has none."], "caution": "Some of these results are doubtful; see the notes after them.", "structure": {"cell": {"a": 5.486, "c": 8.988}, "sites": [["Fr", "1a", 0, 0, 0], ["U", "1b", 0, 0, 0.5], ["P", "2d", "1/3", "2/3", 0.2919], ["O", "2d", "1/3", "2/3", 0.1274], ["O", "6i", 0.182, 0.818, 0.3598]], "relaxed_in": "r²SCAN+U (U = 1 eV on uranium)", "starting_structure": "a guess, made by putting other elements into another crystal's structure, with its cell estimated from like compounds, by learned potentials and a fit to DFT's volumes"}, "values": {"electron_mass_mₑ": 4.0, "electron_masses_by_direction_mₑ": {"in the ab plane": 2.7, "along c": "over 50"}, "electron_density_of_states_mass_mₑ": 6.7, "effective_density_of_conduction_states_at_300_K_per_cm3": 4.3e+20, "conduction_bottom_at": "L", "distance_to_the_next_conduction_band_of_its_spin_eV": 0.08, "distance_to_the_conduction_bottom_of_the_other_spin_eV": 0.26, "hole_mass_mₑ": "over 50", "hole_masses_by_direction_mₑ": {"in the ab plane": "over 50", "along c": "over 50"}, "hole_density_of_states_mass_mₑ": 25, "effective_density_of_valence_states_at_300_K_per_cm3": 3.2e+21, "valence_top_at": "K", "distance_to_the_next_valence_band_of_its_spin_eV": 0.13, "distance_to_the_valence_top_of_the_other_spin_eV": 0.18}, "ground_state": {"method": "r²SCAN+U", "program": "dft", "energy_above_hull_meV_per_atom": 0, "magnetic_order": "ferromagnetic", "kind_of_order_is_decided_in_this_method": false}, "notes_on_the_results": {"notes": ["Electrons, whose edge lies at L: 2.70 mₑ in the ab plane and over 1100 along c, with a harmonic mean of 4.05. Their density-of-states mass, that of one band with both spins which would hold as many carriers as all their valleys do, is 6.67 mₑ. At the edge's own wavevector, the next band of its spin lies 0.21 eV higher. Among the states within 0.1 eV of the edge, that vertical distance falls to about 0.08 eV. The other spin's edge lies about 0.26 eV higher.", "The valence band comes within 0.02 eV of its top at L too.", "Holes, whose edge lies at K: 420 mₑ in the ab plane and 2300 along c, with a harmonic mean of 580. Their band comes within 0.02 eV of that edge at L, where the gap counts as direct. Their density-of-states mass, that of one band with both spins which would hold as many carriers as all their valleys do, is 25.3 mₑ. At the edge's own wavevector, the next band of its spin lies 0.44 eV lower. Among the states within 0.1 eV of the edge, that vertical distance falls to about 0.13 eV. The other spin's edge lies about 0.18 eV lower.", "HSE06 puts the valence top at A, so the holes' masses may differ from these.", "The remaining notes are on the crystal's structure and ground state.", "The magnetic order is undecided, since the lowest states are too close to rank with confidence.", "The gap depends on the order: in r²SCAN+U and on the same k-points, another state, with opposed spins and no net moment, has a gap that is 0.06 eV wider."], "on_the_method": {"known_error": "We have no test on magnets or on bands as narrow as its electrons' and holes', whose masses depend strongly on the functional and the U, and whose real carriers often hop as small polarons."}}, "run_times": {"this_property": ["r²SCAN+U single point with band energies, 5 runs (12 atoms, 240 k-points, spin-polarised): from 12 s (bands at 38 k-points) to 38 s (bands at 320 k-points) on 16 vCPUs, summing to 2.2 min.", "BoltzTraP2, band interpolation and Boltzmann transport (12 atoms, 18 bands, 225 irreducible k-points): 8 s on 4 vCPUs (AMD EPYC).", "Together these used 36 vCPU-minutes."]}}